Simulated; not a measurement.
{"series": "Single H atoms in oxygen vacancies in amorphous Sn–Zn oxide (Sn:Zn = 1:1)", "what_changes": "the site, named by the metals about the O that was taken out", "about": "These values are gathered from the members' own records, and the series may have further members that aren't given here. A pair of members is compared in the methods that have both. The methods disagree on it if two put it in opposite orders, each by more than any stated margin, and it's otherwise too close to tell if one is within that margin. Signs are counted likewise. A percentage is null where the mean size is within the margin. Agreement between methods doesn't show that they're right.", "quantities": [{"quantity": "the level (+1/−1) from the conduction edge, in eV", "methods_and_checks": ["Plane-wave PAW DFT, in periodic amorphous cells of 52 to 72 metal atoms that a learned potential quenched and r²SCAN relaxed. r²SCAN found the structures, and the hybrids are single points there. DD-PBE0 has 1/ε∞ of exact exchange, and HISS is a double range-separated hybrid. \"HSE06, relaxed\" is no single point, but has each structure converged again in HSE06. At each charge DFT relaxed starting structures about the site, and for a full shell that stayed there a learned potential proposed more. The lowest form at the site was taken, which needn't be the lowest in the cell. Where hops were searched, it then settled, step by step, into any lower minimum that it reaches with its electrons kept, either over less than 0.2 eV or, if that minimum is no hop away, by a way no higher than its lowest hop. Values are for the settled form unless they say otherwise. Only forms with the H on metal were searched, and a hydroxyl beside trapped electrons may lie lower, as one did by 1.1 eV in r²SCAN in a cell of amorphous SnO₂. Further electrons count as the defect's if a metal within 4.2 Å of the H has a good share of them, so their trap may be a new bond beside it. Some starts at −1 moved metals, an O or the H by 1 to 3 Å to make room for one, and how fast such a form arises is unknown. The learned potential followed up only the first round of those starts, and only where that gave a new or lower form. A formation energy has the Fermi level at the conduction edge, counts O from ½O₂ and H from ½H₂ at rest, and has Kumagai and Oba's correction for a charge's images. A level (q/q′) is the Fermi level at which those charges tie. Levels are counted from the same method's conduction edge in the perfect cell, with its atoms at rest, so a negative one is in the gap and a positive one in the band. A site that has no such form, as one that traps nothing, has no value. A random sample of defects was repeated, across some tens of amorphous oxides of In or Sn with various other cations. From each method's conduction edge, 136 levels lay on average 0.53 eV higher in r²SCAN than in the RPA with G₀W₀'s edge, and 0.38 higher in HSE06 (20 and 14% of G₀W₀'s gap). DD-PBE0's and HISS's differed from the RPA's by 2 and 4% of it (root mean squares), though their gaps are 19 and 23% wider. None of those was a one-electron level, or that of a hydroxyl's own search. Shallow forms may ionise in a larger cell. Nothing that this method gives for defects in this film has been checked against measurements. Against six measured amorphous oxides with Sn or Mg, HSE06's gaps were on average 31% too narrow, and HISS's and DD-PBE0's 12 and 15% off (root mean squares). What follows is of the same method in oxides of In, Ga and Zn alone. We found no measured thermodynamic level or formation energy of this defect in an amorphous film, so those and their trends with composition are unchecked. In crystalline ZnO, r²SCAN makes H on an O site a shallow donor, as is observed. Five of hydrogen's harmonic wavenumbers in crystalline ZnO and In₂O₃ were 5.3% from measured ones in r²SCAN (root mean square, with the stretches' anharmonicity taken out), which just misses our bar of 5%. This defect's two were 8% low and 5% high. HSE06's gap of amorphous InGaZnO₄ is 21% under measured ones, and DD-PBE0's and HISS's are 8 to 9% over."], "members": [{"member": "cell 1, site 131 (Sn2Zn)", "r²SCAN": 0.72, "HSE06": 0.56, "DD-PBE0": 0.22, "HISS": 0.27, "HSE06, relaxed": 0.51}, {"member": "cell 1, site 73 (Sn3Zn)", "r²SCAN": 0.44, "HSE06": 0.27, "DD-PBE0": -0.09, "HISS": -0.05}, {"member": "cell 2, site 108 (SnZn2)", "note": "Its defect led to a lower form of the cell. Its trapped form is shallow in r²SCAN.", "r²SCAN": 0.59, "HSE06": 0.49, "DD-PBE0": 0.15, "HISS": 0.22, "HSE06, relaxed": 0.44}, {"member": "cell 2, site 137 (Sn2Zn)", "r²SCAN": 0.33, "HSE06": 0.22, "DD-PBE0": -0.13, "HISS": -0.12, "HSE06, relaxed": 0.16}, {"member": "cell 3, site 106 (Sn2Zn)", "r²SCAN": 0.7, "HSE06": 0.56, "DD-PBE0": 0.21, "HISS": 0.28, "HSE06, relaxed": 0.5}, {"member": "cell 3, site 98 (Sn2Zn2)", "r²SCAN": -0.04, "HSE06": -0.22, "DD-PBE0": -0.59, "HISS": -0.67, "HSE06, relaxed": -0.27}, {"member": "cell 4, site 140 (Sn2Zn)", "note": "Its trapped form is shallow in r²SCAN.", "r²SCAN": 0.84, "HSE06": 0.7, "DD-PBE0": 0.38, "HISS": 0.52, "HSE06, relaxed": 0.62}, {"member": "cell 4, site 94 (Sn2Zn)", "note": "Its trapped form is shallow in r²SCAN.", "r²SCAN": 0.8, "HSE06": 0.62, "DD-PBE0": 0.27, "HISS": 0.34, "HSE06, relaxed": 0.56}, {"member": "cell 5, site 131 (SnZn2)", "r²SCAN": 0.94, "HSE06": 0.78, "DD-PBE0": 0.43, "HISS": 0.47, "HSE06, relaxed": 0.73}, {"member": "cell 5, site 96 (Sn2Zn)", "r²SCAN": 0.14, "HSE06": -0.01, "DD-PBE0": -0.37, "HISS": -0.34, "HSE06, relaxed": -0.06}, {"member": "cell 6, site 138 (Sn2Zn2)", "note": "Its trapped form is shallow in r²SCAN.", "r²SCAN": 0.84, "HSE06": 0.68, "DD-PBE0": 0.33, "HISS": 0.4, "HSE06, relaxed": 0.63}, {"member": "cell 6, site 91 (Sn3)", "note": "Its trapped form is shallow in r²SCAN.", "r²SCAN": 0.76, "HSE06": 0.45, "DD-PBE0": 0.08, "HISS": -0.01, "HSE06, relaxed": 0.39}], "agreement": {"margin": 0.05, "all methods": {"on_each_member's_sign": {"agree": 7, "disagree": 3, "too_close_to_tell": 2}, "on_each_pair's_order": {"agree": 53, "disagree": 2, "too_close_to_tell": 11}}, "HSE06 against r²SCAN": {"on_each_member's_sign": {"agree": 10, "disagree": 0, "too_close_to_tell": 2}, "on_each_pair's_order": {"agree": 57, "disagree": 1, "too_close_to_tell": 8}, "mean_difference": -0.163, "mean_absolute_difference_as_percent_of_the_mean_size": 27.5, "mean_absolute_difference_in_changes_between_members_as_percent_of_their_mean_size": 14.8}, "DD-PBE0 against r²SCAN": {"on_each_member's_sign": {"agree": 8, "disagree": 3, "too_close_to_tell": 1}, "on_each_pair's_order": {"agree": 55, "disagree": 2, "too_close_to_tell": 9}, "mean_difference": -0.514, "mean_absolute_difference_as_percent_of_the_mean_size": 86.4, "mean_absolute_difference_in_changes_between_members_as_percent_of_their_mean_size": 18.1}, "HISS against r²SCAN": {"on_each_member's_sign": {"agree": 7, "disagree": 2, "too_close_to_tell": 3}, "on_each_pair's_order": {"agree": 55, "disagree": 2, "too_close_to_tell": 9}, "mean_difference": -0.479, "mean_absolute_difference_as_percent_of_the_mean_size": 80.5, "mean_absolute_difference_in_changes_between_members_as_percent_of_their_mean_size": 35.0}, "HSE06, relaxed against r²SCAN": {"on_each_member's_sign": {"agree": 9, "disagree": 1, "too_close_to_tell": 1}, "on_each_pair's_order": {"agree": 46, "disagree": 1, "too_close_to_tell": 8}, "mean_difference": -0.219, "mean_absolute_difference_as_percent_of_the_mean_size": 36.0, "mean_absolute_difference_in_changes_between_members_as_percent_of_their_mean_size": 15.6}}}, {"quantity": "the level (+1/−1) from the conduction edge once each charge has made the most downhill of its lowest few hops, if any, in eV", "methods_and_checks": ["Plane-wave PAW DFT, in periodic amorphous cells of 52 to 72 metal atoms that a learned potential quenched and r²SCAN relaxed. r²SCAN found the structures, and the hybrids are single points there. DD-PBE0 has 1/ε∞ of exact exchange, and HISS is a double range-separated hybrid. \"HSE06, relaxed\" is no single point, but has each structure converged again in HSE06. At each charge DFT relaxed starting structures about the site, and for a full shell that stayed there a learned potential proposed more. The lowest form at the site was taken, which needn't be the lowest in the cell. Where hops were searched, it then settled, step by step, into any lower minimum that it reaches with its electrons kept, either over less than 0.2 eV or, if that minimum is no hop away, by a way no higher than its lowest hop. Values are for the settled form unless they say otherwise. Only forms with the H on metal were searched, and a hydroxyl beside trapped electrons may lie lower, as one did by 1.1 eV in r²SCAN in a cell of amorphous SnO₂. Further electrons count as the defect's if a metal within 4.2 Å of the H has a good share of them, so their trap may be a new bond beside it. Some starts at −1 moved metals, an O or the H by 1 to 3 Å to make room for one, and how fast such a form arises is unknown. The learned potential followed up only the first round of those starts, and only where that gave a new or lower form. A formation energy has the Fermi level at the conduction edge, counts O from ½O₂ and H from ½H₂ at rest, and has Kumagai and Oba's correction for a charge's images. A level (q/q′) is the Fermi level at which those charges tie. Levels are counted from the same method's conduction edge in the perfect cell, with its atoms at rest, so a negative one is in the gap and a positive one in the band. A site that has no such form, as one that traps nothing, has no value. A random sample of defects was repeated, across some tens of amorphous oxides of In or Sn with various other cations. From each method's conduction edge, 136 levels lay on average 0.53 eV higher in r²SCAN than in the RPA with G₀W₀'s edge, and 0.38 higher in HSE06 (20 and 14% of G₀W₀'s gap). DD-PBE0's and HISS's differed from the RPA's by 2 and 4% of it (root mean squares), though their gaps are 19 and 23% wider. None of those was a one-electron level, or that of a hydroxyl's own search. Shallow forms may ionise in a larger cell. Nothing that this method gives for defects in this film has been checked against measurements. Against six measured amorphous oxides with Sn or Mg, HSE06's gaps were on average 31% too narrow, and HISS's and DD-PBE0's 12 and 15% off (root mean squares). What follows is of the same method in oxides of In, Ga and Zn alone. We found no measured thermodynamic level or formation energy of this defect in an amorphous film, so those and their trends with composition are unchecked. In crystalline ZnO, r²SCAN makes H on an O site a shallow donor, as is observed. Five of hydrogen's harmonic wavenumbers in crystalline ZnO and In₂O₃ were 5.3% from measured ones in r²SCAN (root mean square, with the stretches' anharmonicity taken out), which just misses our bar of 5%. This defect's two were 8% low and 5% high. HSE06's gap of amorphous InGaZnO₄ is 21% under measured ones, and DD-PBE0's and HISS's are 8 to 9% over."], "members": [{"member": "cell 1, site 131 (Sn2Zn)", "r²SCAN": 1.06, "HSE06": 0.92, "DD-PBE0": 0.57, "HISS": 0.56, "HSE06, relaxed": 0.87}, {"member": "cell 1, site 73 (Sn3Zn)", "r²SCAN": 0.75, "HSE06": 0.63, "DD-PBE0": 0.27, "HISS": 0.29, "HSE06, relaxed": 0.56}, {"member": "cell 2, site 108 (SnZn2)", "note": "Its defect led to a lower form of the cell. Its trapped form is shallow in r²SCAN.", "r²SCAN": 0.76, "HSE06": 0.64, "DD-PBE0": 0.28, "HISS": 0.26, "HSE06, relaxed": 0.59}, {"member": "cell 2, site 137 (Sn2Zn)", "r²SCAN": 0.41, "HSE06": 0.29, "DD-PBE0": -0.07, "HISS": -0.17, "HSE06, relaxed": 0.23}, {"member": "cell 3, site 106 (Sn2Zn)", "r²SCAN": 0.96, "HSE06": 0.84, "DD-PBE0": 0.47, "HISS": 0.45, "HSE06, relaxed": 0.79}, {"member": "cell 3, site 98 (Sn2Zn2)", "r²SCAN": 0.37, "HSE06": 0.28, "DD-PBE0": -0.08, "HISS": -0.14, "HSE06, relaxed": 0.23}, {"member": "cell 4, site 140 (Sn2Zn)", "note": "Its trapped form is shallow in r²SCAN.", "r²SCAN": 1.13, "HSE06": 1.02, "DD-PBE0": 0.68, "HISS": 0.73, "HSE06, relaxed": 0.94}, {"member": "cell 4, site 94 (Sn2Zn)", "note": "Its trapped form is shallow in r²SCAN.", "r²SCAN": 0.99, "HSE06": 0.84, "DD-PBE0": 0.49, "HISS": 0.51, "HSE06, relaxed": 0.79}, {"member": "cell 5, site 131 (SnZn2)", "r²SCAN": 0.94, "HSE06": 0.78, "DD-PBE0": 0.43, "HISS": 0.47, "HSE06, relaxed": 0.73}, {"member": "cell 5, site 96 (Sn2Zn)", "r²SCAN": 0.71, "HSE06": 0.55, "DD-PBE0": 0.19, "HISS": 0.16, "HSE06, relaxed": 0.5}, {"member": "cell 6, site 138 (Sn2Zn2)", "note": "Its trapped form is shallow in r²SCAN.", "r²SCAN": 1.05, "HSE06": 0.97, "DD-PBE0": 0.63, "HISS": 0.72, "HSE06, relaxed": 0.92}, {"member": "cell 6, site 91 (Sn3)", "note": "Its trapped form is shallow in r²SCAN.", "r²SCAN": 1.07, "HSE06": 0.85, "DD-PBE0": 0.5, "HISS": 0.49, "HSE06, relaxed": 0.79}], "agreement": {"margin": 0.05, "all methods": {"on_each_member's_sign": {"agree": 10, "disagree": 2}, "on_each_pair's_order": {"agree": 51, "disagree": 0, "too_close_to_tell": 15}}, "HSE06 against r²SCAN": {"on_each_member's_sign": {"agree": 12, "disagree": 0}, "on_each_pair's_order": {"agree": 53, "disagree": 0, "too_close_to_tell": 13}, "mean_difference": -0.132, "mean_absolute_difference_as_percent_of_the_mean_size": 15.6, "mean_absolute_difference_in_changes_between_members_as_percent_of_their_mean_size": 14.4}, "DD-PBE0 against r²SCAN": {"on_each_member's_sign": {"agree": 10, "disagree": 2}, "on_each_pair's_order": {"agree": 53, "disagree": 0, "too_close_to_tell": 13}, "mean_difference": -0.487, "mean_absolute_difference_as_percent_of_the_mean_size": 57.3, "mean_absolute_difference_in_changes_between_members_as_percent_of_their_mean_size": 15.0}, "HISS against r²SCAN": {"on_each_member's_sign": {"agree": 10, "disagree": 2}, "on_each_pair's_order": {"agree": 51, "disagree": 0, "too_close_to_tell": 15}, "mean_difference": -0.489, "mean_absolute_difference_as_percent_of_the_mean_size": 57.5, "mean_absolute_difference_in_changes_between_members_as_percent_of_their_mean_size": 27.9}, "HSE06, relaxed against r²SCAN": {"on_each_member's_sign": {"agree": 12, "disagree": 0}, "on_each_pair's_order": {"agree": 53, "disagree": 0, "too_close_to_tell": 13}, "mean_difference": -0.188, "mean_absolute_difference_as_percent_of_the_mean_size": 22.2, "mean_absolute_difference_in_changes_between_members_as_percent_of_their_mean_size": 14.5}}}, {"quantity": "the formation energy at charge +1, in eV", "methods_and_checks": ["Plane-wave PAW DFT, in periodic amorphous cells of 52 to 72 metal atoms that a learned potential quenched and r²SCAN relaxed. r²SCAN found the structures, and the hybrids are single points there. DD-PBE0 has 1/ε∞ of exact exchange, and HISS is a double range-separated hybrid. \"HSE06, relaxed\" is no single point, but has each structure converged again in HSE06. At each charge DFT relaxed starting structures about the site, and for a full shell that stayed there a learned potential proposed more. The lowest form at the site was taken, which needn't be the lowest in the cell. Where hops were searched, it then settled, step by step, into any lower minimum that it reaches with its electrons kept, either over less than 0.2 eV or, if that minimum is no hop away, by a way no higher than its lowest hop. Values are for the settled form unless they say otherwise. Only forms with the H on metal were searched, and a hydroxyl beside trapped electrons may lie lower, as one did by 1.1 eV in r²SCAN in a cell of amorphous SnO₂. Further electrons count as the defect's if a metal within 4.2 Å of the H has a good share of them, so their trap may be a new bond beside it. Some starts at −1 moved metals, an O or the H by 1 to 3 Å to make room for one, and how fast such a form arises is unknown. The learned potential followed up only the first round of those starts, and only where that gave a new or lower form. A formation energy has the Fermi level at the conduction edge, counts O from ½O₂ and H from ½H₂ at rest, and has Kumagai and Oba's correction for a charge's images. A level (q/q′) is the Fermi level at which those charges tie. Levels are counted from the same method's conduction edge in the perfect cell, with its atoms at rest, so a negative one is in the gap and a positive one in the band. A site that has no such form, as one that traps nothing, has no value. A random sample of defects was repeated, across some tens of amorphous oxides of In or Sn with various other cations. From each method's conduction edge, 136 levels lay on average 0.53 eV higher in r²SCAN than in the RPA with G₀W₀'s edge, and 0.38 higher in HSE06 (20 and 14% of G₀W₀'s gap). DD-PBE0's and HISS's differed from the RPA's by 2 and 4% of it (root mean squares), though their gaps are 19 and 23% wider. None of those was a one-electron level, or that of a hydroxyl's own search. Shallow forms may ionise in a larger cell. Nothing that this method gives for defects in this film has been checked against measurements. Against six measured amorphous oxides with Sn or Mg, HSE06's gaps were on average 31% too narrow, and HISS's and DD-PBE0's 12 and 15% off (root mean squares). What follows is of the same method in oxides of In, Ga and Zn alone. We found no measured thermodynamic level or formation energy of this defect in an amorphous film, so those and their trends with composition are unchecked. In crystalline ZnO, r²SCAN makes H on an O site a shallow donor, as is observed. Five of hydrogen's harmonic wavenumbers in crystalline ZnO and In₂O₃ were 5.3% from measured ones in r²SCAN (root mean square, with the stretches' anharmonicity taken out), which just misses our bar of 5%. This defect's two were 8% low and 5% high. HSE06's gap of amorphous InGaZnO₄ is 21% under measured ones, and DD-PBE0's and HISS's are 8 to 9% over."], "members": [{"member": "cell 1, site 131 (Sn2Zn)", "r²SCAN": 3.54, "HSE06": 3.57, "DD-PBE0": 3.95, "HISS": 4.22, "HSE06, relaxed": 3.62}, {"member": "cell 1, site 73 (Sn3Zn)", "r²SCAN": 3.77, "HSE06": 3.82, "DD-PBE0": 4.2, "HISS": 4.51}, {"member": "cell 2, site 108 (SnZn2)", "note": "Its defect led to a lower form of the cell.", "r²SCAN": 2.17, "HSE06": 2.1, "DD-PBE0": 2.47, "HISS": 2.68, "HSE06, relaxed": 2.15}, {"member": "cell 2, site 137 (Sn2Zn)", "r²SCAN": 3.2, "HSE06": 3.03, "DD-PBE0": 3.4, "HISS": 3.62, "HSE06, relaxed": 3.08}, {"member": "cell 3, site 106 (Sn2Zn)", "r²SCAN": 3.1, "HSE06": 3.13, "DD-PBE0": 3.51, "HISS": 3.83, "HSE06, relaxed": 3.17}, {"member": "cell 3, site 98 (Sn2Zn2)", "r²SCAN": 3.71, "HSE06": 3.74, "DD-PBE0": 4.12, "HISS": 4.38, "HSE06, relaxed": 3.79}, {"member": "cell 4, site 140 (Sn2Zn)", "r²SCAN": 2.27, "HSE06": 2.24, "DD-PBE0": 2.6, "HISS": 2.77, "HSE06, relaxed": 2.28}, {"member": "cell 4, site 94 (Sn2Zn)", "r²SCAN": 3.02, "HSE06": 2.99, "DD-PBE0": 3.35, "HISS": 3.54, "HSE06, relaxed": 3.04}, {"member": "cell 5, site 131 (SnZn2)", "r²SCAN": 2.31, "HSE06": 2.37, "DD-PBE0": 2.74, "HISS": 3.01, "HSE06, relaxed": 2.41}, {"member": "cell 5, site 96 (Sn2Zn)", "r²SCAN": 3.11, "HSE06": 3.13, "DD-PBE0": 3.51, "HISS": 3.77, "HSE06, relaxed": 3.18}, {"member": "cell 6, site 138 (Sn2Zn2)", "r²SCAN": 2.95, "HSE06": 2.96, "DD-PBE0": 3.33, "HISS": 3.58, "HSE06, relaxed": 3.0}, {"member": "cell 6, site 91 (Sn3)", "r²SCAN": 3.17, "HSE06": 3.36, "DD-PBE0": 3.76, "HISS": 4.26, "HSE06, relaxed": 3.41}], "agreement": {"margin": 0.05, "all methods": {"on_each_member's_sign": {"agree": 12, "disagree": 0}, "on_each_pair's_order": {"agree": 57, "disagree": 2, "too_close_to_tell": 7}}, "HSE06 against r²SCAN": {"on_each_member's_sign": {"agree": 12, "disagree": 0}, "on_each_pair's_order": {"agree": 59, "disagree": 2, "too_close_to_tell": 5}, "mean_difference": 0.01, "mean_absolute_difference_as_percent_of_the_mean_size": 2.0, "mean_absolute_difference_in_changes_between_members_as_percent_of_their_mean_size": 14.8}, "DD-PBE0 against r²SCAN": {"on_each_member's_sign": {"agree": 12, "disagree": 0}, "on_each_pair's_order": {"agree": 59, "disagree": 2, "too_close_to_tell": 5}, "mean_difference": 0.385, "mean_absolute_difference_as_percent_of_the_mean_size": 12.7, "mean_absolute_difference_in_changes_between_members_as_percent_of_their_mean_size": 16.3}, "HISS against r²SCAN": {"on_each_member's_sign": {"agree": 12, "disagree": 0}, "on_each_pair's_order": {"agree": 58, "disagree": 2, "too_close_to_tell": 6}, "mean_difference": 0.654, "mean_absolute_difference_as_percent_of_the_mean_size": 21.6, "mean_absolute_difference_in_changes_between_members_as_percent_of_their_mean_size": 29.7}, "HSE06, relaxed against r²SCAN": {"on_each_member's_sign": {"agree": 11, "disagree": 0}, "on_each_pair's_order": {"agree": 48, "disagree": 2, "too_close_to_tell": 5}, "mean_difference": 0.0527, "mean_absolute_difference_as_percent_of_the_mean_size": 2.6, "mean_absolute_difference_in_changes_between_members_as_percent_of_their_mean_size": 16.5}}}, {"quantity": "the formation energy at charge −1, in eV", "methods_and_checks": ["Plane-wave PAW DFT, in periodic amorphous cells of 52 to 72 metal atoms that a learned potential quenched and r²SCAN relaxed. r²SCAN found the structures, and the hybrids are single points there. DD-PBE0 has 1/ε∞ of exact exchange, and HISS is a double range-separated hybrid. \"HSE06, relaxed\" is no single point, but has each structure converged again in HSE06. At each charge DFT relaxed starting structures about the site, and for a full shell that stayed there a learned potential proposed more. The lowest form at the site was taken, which needn't be the lowest in the cell. Where hops were searched, it then settled, step by step, into any lower minimum that it reaches with its electrons kept, either over less than 0.2 eV or, if that minimum is no hop away, by a way no higher than its lowest hop. Values are for the settled form unless they say otherwise. Only forms with the H on metal were searched, and a hydroxyl beside trapped electrons may lie lower, as one did by 1.1 eV in r²SCAN in a cell of amorphous SnO₂. Further electrons count as the defect's if a metal within 4.2 Å of the H has a good share of them, so their trap may be a new bond beside it. Some starts at −1 moved metals, an O or the H by 1 to 3 Å to make room for one, and how fast such a form arises is unknown. The learned potential followed up only the first round of those starts, and only where that gave a new or lower form. A formation energy has the Fermi level at the conduction edge, counts O from ½O₂ and H from ½H₂ at rest, and has Kumagai and Oba's correction for a charge's images. A level (q/q′) is the Fermi level at which those charges tie. Levels are counted from the same method's conduction edge in the perfect cell, with its atoms at rest, so a negative one is in the gap and a positive one in the band. A site that has no such form, as one that traps nothing, has no value. A random sample of defects was repeated, across some tens of amorphous oxides of In or Sn with various other cations. From each method's conduction edge, 136 levels lay on average 0.53 eV higher in r²SCAN than in the RPA with G₀W₀'s edge, and 0.38 higher in HSE06 (20 and 14% of G₀W₀'s gap). DD-PBE0's and HISS's differed from the RPA's by 2 and 4% of it (root mean squares), though their gaps are 19 and 23% wider. None of those was a one-electron level, or that of a hydroxyl's own search. Shallow forms may ionise in a larger cell. Nothing that this method gives for defects in this film has been checked against measurements. Against six measured amorphous oxides with Sn or Mg, HSE06's gaps were on average 31% too narrow, and HISS's and DD-PBE0's 12 and 15% off (root mean squares). What follows is of the same method in oxides of In, Ga and Zn alone. We found no measured thermodynamic level or formation energy of this defect in an amorphous film, so those and their trends with composition are unchecked. In crystalline ZnO, r²SCAN makes H on an O site a shallow donor, as is observed. Five of hydrogen's harmonic wavenumbers in crystalline ZnO and In₂O₃ were 5.3% from measured ones in r²SCAN (root mean square, with the stretches' anharmonicity taken out), which just misses our bar of 5%. This defect's two were 8% low and 5% high. HSE06's gap of amorphous InGaZnO₄ is 21% under measured ones, and DD-PBE0's and HISS's are 8 to 9% over."], "members": [{"member": "cell 1, site 131 (Sn2Zn)", "r²SCAN": 4.99, "HSE06": 4.7, "DD-PBE0": 4.38, "HISS": 4.76, "HSE06, relaxed": 4.64}, {"member": "cell 1, site 73 (Sn3Zn)", "r²SCAN": 4.64, "HSE06": 4.36, "DD-PBE0": 4.03, "HISS": 4.41, "HSE06, relaxed": 4.27}, {"member": "cell 2, site 108 (SnZn2)", "note": "Its defect led to a lower form of the cell. Its trapped form is shallow in r²SCAN.", "r²SCAN": 3.34, "HSE06": 3.09, "DD-PBE0": 2.77, "HISS": 3.12, "HSE06, relaxed": 3.04}, {"member": "cell 2, site 137 (Sn2Zn)", "r²SCAN": 3.86, "HSE06": 3.47, "DD-PBE0": 3.14, "HISS": 3.38, "HSE06, relaxed": 3.41}, {"member": "cell 3, site 106 (Sn2Zn)", "r²SCAN": 4.51, "HSE06": 4.24, "DD-PBE0": 3.93, "HISS": 4.39, "HSE06, relaxed": 4.18}, {"member": "cell 3, site 98 (Sn2Zn2)", "r²SCAN": 3.64, "HSE06": 3.29, "DD-PBE0": 2.93, "HISS": 3.05, "HSE06, relaxed": 3.24}, {"member": "cell 4, site 140 (Sn2Zn)", "note": "Its trapped form is shallow in r²SCAN.", "r²SCAN": 3.95, "HSE06": 3.65, "DD-PBE0": 3.35, "HISS": 3.81, "HSE06, relaxed": 3.52}, {"member": "cell 4, site 94 (Sn2Zn)", "note": "Its trapped form is shallow in r²SCAN.", "r²SCAN": 4.61, "HSE06": 4.22, "DD-PBE0": 3.89, "HISS": 4.22, "HSE06, relaxed": 4.16}, {"member": "cell 5, site 131 (SnZn2)", "r²SCAN": 4.19, "HSE06": 3.94, "DD-PBE0": 3.6, "HISS": 3.94, "HSE06, relaxed": 3.88}, {"member": "cell 5, site 96 (Sn2Zn)", "r²SCAN": 3.39, "HSE06": 3.11, "DD-PBE0": 2.77, "HISS": 3.1, "HSE06, relaxed": 3.06}, {"member": "cell 6, site 138 (Sn2Zn2)", "note": "Its trapped form is shallow in r²SCAN.", "r²SCAN": 4.62, "HSE06": 4.31, "DD-PBE0": 3.99, "HISS": 4.39, "HSE06, relaxed": 4.26}, {"member": "cell 6, site 91 (Sn3)", "note": "Its trapped form is shallow in r²SCAN.", "r²SCAN": 4.69, "HSE06": 4.25, "DD-PBE0": 3.92, "HISS": 4.24, "HSE06, relaxed": 4.19}], "agreement": {"margin": 0.05, "all methods": {"on_each_member's_sign": {"agree": 12, "disagree": 0}, "on_each_pair's_order": {"agree": 53, "disagree": 4, "too_close_to_tell": 9}}, "HSE06 against r²SCAN": {"on_each_member's_sign": {"agree": 12, "disagree": 0}, "on_each_pair's_order": {"agree": 57, "disagree": 1, "too_close_to_tell": 8}, "mean_difference": -0.317, "mean_absolute_difference_as_percent_of_the_mean_size": 7.5, "mean_absolute_difference_in_changes_between_members_as_percent_of_their_mean_size": 10.8}, "DD-PBE0 against r²SCAN": {"on_each_member's_sign": {"agree": 12, "disagree": 0}, "on_each_pair's_order": {"agree": 57, "disagree": 1, "too_close_to_tell": 8}, "mean_difference": -0.644, "mean_absolute_difference_as_percent_of_the_mean_size": 15.3, "mean_absolute_difference_in_changes_between_members_as_percent_of_their_mean_size": 11.6}, "HISS against r²SCAN": {"on_each_member's_sign": {"agree": 12, "disagree": 0}, "on_each_pair's_order": {"agree": 53, "disagree": 4, "too_close_to_tell": 9}, "mean_difference": -0.302, "mean_absolute_difference_as_percent_of_the_mean_size": 7.2, "mean_absolute_difference_in_changes_between_members_as_percent_of_their_mean_size": 25.2}, "HSE06, relaxed against r²SCAN": {"on_each_member's_sign": {"agree": 12, "disagree": 0}, "on_each_pair's_order": {"agree": 57, "disagree": 1, "too_close_to_tell": 8}, "mean_difference": -0.382, "mean_absolute_difference_as_percent_of_the_mean_size": 9.1, "mean_absolute_difference_in_changes_between_members_as_percent_of_their_mean_size": 11.5}}}, {"quantity": "the energy of filling the same site's vacancy from H₂, from charge 0 to +1, for each H and with electrons at the conduction edge, in eV", "methods_and_checks": ["Plane-wave PAW DFT, in periodic amorphous cells of 52 to 72 metal atoms that a learned potential quenched and r²SCAN relaxed. r²SCAN found the structures, and the hybrids are single points there. DD-PBE0 has 1/ε∞ of exact exchange, and HISS is a double range-separated hybrid. \"HSE06, relaxed\" is no single point, but has each structure converged again in HSE06. At each charge DFT relaxed starting structures about the site, and for a full shell that stayed there a learned potential proposed more. The lowest form at the site was taken, which needn't be the lowest in the cell. Where hops were searched, it then settled, step by step, into any lower minimum that it reaches with its electrons kept, either over less than 0.2 eV or, if that minimum is no hop away, by a way no higher than its lowest hop. Values are for the settled form unless they say otherwise. Only forms with the H on metal were searched, and a hydroxyl beside trapped electrons may lie lower, as one did by 1.1 eV in r²SCAN in a cell of amorphous SnO₂. Further electrons count as the defect's if a metal within 4.2 Å of the H has a good share of them, so their trap may be a new bond beside it. Some starts at −1 moved metals, an O or the H by 1 to 3 Å to make room for one, and how fast such a form arises is unknown. The learned potential followed up only the first round of those starts, and only where that gave a new or lower form. A formation energy has the Fermi level at the conduction edge, counts O from ½O₂ and H from ½H₂ at rest, and has Kumagai and Oba's correction for a charge's images. A level (q/q′) is the Fermi level at which those charges tie. Levels are counted from the same method's conduction edge in the perfect cell, with its atoms at rest, so a negative one is in the gap and a positive one in the band. A site that has no such form, as one that traps nothing, has no value. A random sample of defects was repeated, across some tens of amorphous oxides of In or Sn with various other cations. From each method's conduction edge, 136 levels lay on average 0.53 eV higher in r²SCAN than in the RPA with G₀W₀'s edge, and 0.38 higher in HSE06 (20 and 14% of G₀W₀'s gap). DD-PBE0's and HISS's differed from the RPA's by 2 and 4% of it (root mean squares), though their gaps are 19 and 23% wider. None of those was a one-electron level, or that of a hydroxyl's own search. Shallow forms may ionise in a larger cell. Nothing that this method gives for defects in this film has been checked against measurements. Against six measured amorphous oxides with Sn or Mg, HSE06's gaps were on average 31% too narrow, and HISS's and DD-PBE0's 12 and 15% off (root mean squares). What follows is of the same method in oxides of In, Ga and Zn alone. We found no measured thermodynamic level or formation energy of this defect in an amorphous film, so those and their trends with composition are unchecked. In crystalline ZnO, r²SCAN makes H on an O site a shallow donor, as is observed. Five of hydrogen's harmonic wavenumbers in crystalline ZnO and In₂O₃ were 5.3% from measured ones in r²SCAN (root mean square, with the stretches' anharmonicity taken out), which just misses our bar of 5%. This defect's two were 8% low and 5% high. HSE06's gap of amorphous InGaZnO₄ is 21% under measured ones, and DD-PBE0's and HISS's are 8 to 9% over."], "members": [{"member": "cell 1, site 131 (Sn2Zn)", "r²SCAN": -0.61, "HSE06": -0.42, "DD-PBE0": -0.09, "HISS": -0.2, "HSE06, relaxed": -0.39}, {"member": "cell 1, site 73 (Sn3Zn)", "r²SCAN": 0.15, "HSE06": 0.33, "DD-PBE0": 0.68, "HISS": 0.6}, {"member": "cell 2, site 108 (SnZn2)", "note": "Its defect led to a lower form of the cell. The bare vacancy is shallow in r²SCAN.", "r²SCAN": -0.48, "HSE06": -0.32, "DD-PBE0": 0.0, "HISS": -0.18, "HSE06, relaxed": -0.27}, {"member": "cell 2, site 137 (Sn2Zn)", "r²SCAN": -0.62, "HSE06": -0.46, "DD-PBE0": -0.13, "HISS": -0.3, "HSE06, relaxed": -0.4}, {"member": "cell 3, site 106 (Sn2Zn)", "r²SCAN": -0.18, "HSE06": 0.02, "DD-PBE0": 0.36, "HISS": 0.21, "HSE06, relaxed": 0.07}, {"member": "cell 3, site 98 (Sn2Zn2)", "r²SCAN": -0.01, "HSE06": 0.25, "DD-PBE0": 0.59, "HISS": 0.48, "HSE06, relaxed": 0.3}, {"member": "cell 4, site 140 (Sn2Zn)", "r²SCAN": -0.11, "HSE06": 0.01, "DD-PBE0": 0.34, "HISS": 0.07, "HSE06, relaxed": 0.05}, {"member": "cell 4, site 94 (Sn2Zn)", "r²SCAN": -0.15, "HSE06": 0.06, "DD-PBE0": 0.4, "HISS": 0.28, "HSE06, relaxed": 0.11}, {"member": "cell 5, site 131 (SnZn2)", "r²SCAN": -0.46, "HSE06": -0.21, "DD-PBE0": 0.14, "HISS": 0.09, "HSE06, relaxed": -0.16}, {"member": "cell 5, site 96 (Sn2Zn)", "r²SCAN": 0.5, "HSE06": 0.66, "DD-PBE0": 1.01, "HISS": 0.91, "HSE06, relaxed": 0.71}, {"member": "cell 6, site 138 (Sn2Zn2)", "note": "The bare vacancy is shallow in r²SCAN.", "r²SCAN": -1.04, "HSE06": -0.92, "DD-PBE0": -0.62, "HISS": -0.83, "HSE06, relaxed": -0.84}, {"member": "cell 6, site 91 (Sn3)", "r²SCAN": -0.1, "HSE06": 0.18, "DD-PBE0": 0.52, "HISS": 0.46, "HSE06, relaxed": 0.25}], "agreement": {"margin": 0.05, "all methods": {"on_each_member's_sign": {"agree": 5, "disagree": 5, "too_close_to_tell": 2}, "on_each_pair's_order": {"agree": 56, "disagree": 1, "too_close_to_tell": 9}}, "HSE06 against r²SCAN": {"on_each_member's_sign": {"agree": 7, "disagree": 2, "too_close_to_tell": 3}, "on_each_pair's_order": {"agree": 59, "disagree": 0, "too_close_to_tell": 7}, "mean_difference": 0.191, "mean_absolute_difference_as_percent_of_the_mean_size": 51.9, "mean_absolute_difference_in_changes_between_members_as_percent_of_their_mean_size": 13.0}, "DD-PBE0 against r²SCAN": {"on_each_member's_sign": {"agree": 5, "disagree": 5, "too_close_to_tell": 2}, "on_each_pair's_order": {"agree": 59, "disagree": 0, "too_close_to_tell": 7}, "mean_difference": 0.526, "mean_absolute_difference_as_percent_of_the_mean_size": 143.1, "mean_absolute_difference_in_changes_between_members_as_percent_of_their_mean_size": 15.4}, "HISS against r²SCAN": {"on_each_member's_sign": {"agree": 6, "disagree": 5, "too_close_to_tell": 1}, "on_each_pair's_order": {"agree": 56, "disagree": 1, "too_close_to_tell": 9}, "mean_difference": 0.392, "mean_absolute_difference_as_percent_of_the_mean_size": 106.6, "mean_absolute_difference_in_changes_between_members_as_percent_of_their_mean_size": 30.1}, "HSE06, relaxed against r²SCAN": {"on_each_member's_sign": {"agree": 6, "disagree": 3, "too_close_to_tell": 2}, "on_each_pair's_order": {"agree": 47, "disagree": 0, "too_close_to_tell": 8}, "mean_difference": 0.245, "mean_absolute_difference_as_percent_of_the_mean_size": 63.1, "mean_absolute_difference_in_changes_between_members_as_percent_of_their_mean_size": 14.1}}}, {"quantity": "the energy of filling the same site's vacancy from H₂, from charge +2 to +1, for each H and with electrons at the conduction edge, in eV", "methods_and_checks": ["Plane-wave PAW DFT, in periodic amorphous cells of 52 to 72 metal atoms that a learned potential quenched and r²SCAN relaxed. r²SCAN found the structures, and the hybrids are single points there. DD-PBE0 has 1/ε∞ of exact exchange, and HISS is a double range-separated hybrid. \"HSE06, relaxed\" is no single point, but has each structure converged again in HSE06. At each charge DFT relaxed starting structures about the site, and for a full shell that stayed there a learned potential proposed more. The lowest form at the site was taken, which needn't be the lowest in the cell. Where hops were searched, it then settled, step by step, into any lower minimum that it reaches with its electrons kept, either over less than 0.2 eV or, if that minimum is no hop away, by a way no higher than its lowest hop. Values are for the settled form unless they say otherwise. Only forms with the H on metal were searched, and a hydroxyl beside trapped electrons may lie lower, as one did by 1.1 eV in r²SCAN in a cell of amorphous SnO₂. Further electrons count as the defect's if a metal within 4.2 Å of the H has a good share of them, so their trap may be a new bond beside it. Some starts at −1 moved metals, an O or the H by 1 to 3 Å to make room for one, and how fast such a form arises is unknown. The learned potential followed up only the first round of those starts, and only where that gave a new or lower form. A formation energy has the Fermi level at the conduction edge, counts O from ½O₂ and H from ½H₂ at rest, and has Kumagai and Oba's correction for a charge's images. A level (q/q′) is the Fermi level at which those charges tie. Levels are counted from the same method's conduction edge in the perfect cell, with its atoms at rest, so a negative one is in the gap and a positive one in the band. A site that has no such form, as one that traps nothing, has no value. A random sample of defects was repeated, across some tens of amorphous oxides of In or Sn with various other cations. From each method's conduction edge, 136 levels lay on average 0.53 eV higher in r²SCAN than in the RPA with G₀W₀'s edge, and 0.38 higher in HSE06 (20 and 14% of G₀W₀'s gap). DD-PBE0's and HISS's differed from the RPA's by 2 and 4% of it (root mean squares), though their gaps are 19 and 23% wider. None of those was a one-electron level, or that of a hydroxyl's own search. Shallow forms may ionise in a larger cell. Nothing that this method gives for defects in this film has been checked against measurements. Against six measured amorphous oxides with Sn or Mg, HSE06's gaps were on average 31% too narrow, and HISS's and DD-PBE0's 12 and 15% off (root mean squares). What follows is of the same method in oxides of In, Ga and Zn alone. We found no measured thermodynamic level or formation energy of this defect in an amorphous film, so those and their trends with composition are unchecked. In crystalline ZnO, r²SCAN makes H on an O site a shallow donor, as is observed. Five of hydrogen's harmonic wavenumbers in crystalline ZnO and In₂O₃ were 5.3% from measured ones in r²SCAN (root mean square, with the stretches' anharmonicity taken out), which just misses our bar of 5%. This defect's two were 8% low and 5% high. HSE06's gap of amorphous InGaZnO₄ is 21% under measured ones, and DD-PBE0's and HISS's are 8 to 9% over."], "members": [{"member": "cell 1, site 131 (Sn2Zn)", "r²SCAN": -0.95, "HSE06": -1.12, "DD-PBE0": -1.5, "HISS": -1.6, "HSE06, relaxed": -1.18}, {"member": "cell 1, site 73 (Sn3Zn)", "r²SCAN": -0.79, "HSE06": -0.9, "DD-PBE0": -1.27, "HISS": -1.31}, {"member": "cell 2, site 108 (SnZn2)", "note": "Its defect led to a lower form of the cell.", "r²SCAN": -0.29, "HSE06": -0.5, "DD-PBE0": -0.88, "HISS": -1.03, "HSE06, relaxed": -0.54}, {"member": "cell 2, site 137 (Sn2Zn)", "r²SCAN": -0.25, "HSE06": -0.47, "DD-PBE0": -0.84, "HISS": -0.94, "HSE06, relaxed": -0.51}, {"member": "cell 3, site 106 (Sn2Zn)", "r²SCAN": -0.02, "HSE06": -0.2, "DD-PBE0": -0.58, "HISS": -0.74, "HSE06, relaxed": -0.24}, {"member": "cell 3, site 98 (Sn2Zn2)", "r²SCAN": 0.13, "HSE06": -0.1, "DD-PBE0": -0.47, "HISS": -0.68, "HSE06, relaxed": -0.1}, {"member": "cell 4, site 140 (Sn2Zn)", "r²SCAN": -0.33, "HSE06": -0.43, "DD-PBE0": -0.8, "HISS": -0.79, "HSE06, relaxed": -0.5}, {"member": "cell 4, site 94 (Sn2Zn)", "r²SCAN": -0.03, "HSE06": -0.23, "DD-PBE0": -0.59, "HISS": -0.65, "HSE06, relaxed": -0.27}, {"member": "cell 5, site 131 (SnZn2)", "r²SCAN": 0.09, "HSE06": 0.0, "DD-PBE0": -0.36, "HISS": -0.37, "HSE06, relaxed": -0.06}, {"member": "cell 5, site 96 (Sn2Zn)", "r²SCAN": -0.62, "HSE06": -0.89, "DD-PBE0": -1.27, "HISS": -1.42, "HSE06, relaxed": -0.93}, {"member": "cell 6, site 138 (Sn2Zn2)", "r²SCAN": -0.15, "HSE06": -0.39, "DD-PBE0": -0.76, "HISS": -0.89, "HSE06, relaxed": -0.44}, {"member": "cell 6, site 91 (Sn3)", "r²SCAN": -0.36, "HSE06": -0.41, "DD-PBE0": -0.75, "HISS": -0.67}], "agreement": {"margin": 0.05, "all methods": {"on_each_member's_sign": {"agree": 8, "disagree": 2, "too_close_to_tell": 2}, "on_each_pair's_order": {"agree": 49, "disagree": 7, "too_close_to_tell": 10}}, "HSE06 against r²SCAN": {"on_each_member's_sign": {"agree": 8, "disagree": 1, "too_close_to_tell": 3}, "on_each_pair's_order": {"agree": 55, "disagree": 2, "too_close_to_tell": 9}, "mean_difference": -0.173, "mean_absolute_difference_as_percent_of_the_mean_size": 51.6, "mean_absolute_difference_in_changes_between_members_as_percent_of_their_mean_size": 20.5}, "DD-PBE0 against r²SCAN": {"on_each_member's_sign": {"agree": 8, "disagree": 2, "too_close_to_tell": 2}, "on_each_pair's_order": {"agree": 55, "disagree": 2, "too_close_to_tell": 9}, "mean_difference": -0.542, "mean_absolute_difference_as_percent_of_the_mean_size": 162.1, "mean_absolute_difference_in_changes_between_members_as_percent_of_their_mean_size": 22.4}, "HISS against r²SCAN": {"on_each_member's_sign": {"agree": 8, "disagree": 2, "too_close_to_tell": 2}, "on_each_pair's_order": {"agree": 49, "disagree": 7, "too_close_to_tell": 10}, "mean_difference": -0.627, "mean_absolute_difference_as_percent_of_the_mean_size": 187.5, "mean_absolute_difference_in_changes_between_members_as_percent_of_their_mean_size": 45.6}, "HSE06, relaxed against r²SCAN": {"on_each_member's_sign": {"agree": 6, "disagree": 2, "too_close_to_tell": 2}, "on_each_pair's_order": {"agree": 40, "disagree": 0, "too_close_to_tell": 5}, "mean_difference": -0.235, "mean_absolute_difference_as_percent_of_the_mean_size": 82.2, "mean_absolute_difference_in_changes_between_members_as_percent_of_their_mean_size": 14.9}}}, {"quantity": "the barrier of the lowest hop found at charge +1 (from H on metal to a hydroxyl), in eV", "methods_and_checks": ["Plane-wave PAW DFT, in periodic amorphous cells of 52 to 72 metal atoms that a learned potential quenched and r²SCAN relaxed. r²SCAN found the structures, and the hybrids are single points there. DD-PBE0 has 1/ε∞ of exact exchange, and HISS is a double range-separated hybrid. \"HSE06, relaxed\" is no single point, but has each structure converged again in HSE06. At each charge DFT relaxed starting structures about the site, and for a full shell that stayed there a learned potential proposed more. The lowest form at the site was taken, which needn't be the lowest in the cell. Where hops were searched, it then settled, step by step, into any lower minimum that it reaches with its electrons kept, either over less than 0.2 eV or, if that minimum is no hop away, by a way no higher than its lowest hop. Values are for the settled form unless they say otherwise. Only forms with the H on metal were searched, and a hydroxyl beside trapped electrons may lie lower, as one did by 1.1 eV in r²SCAN in a cell of amorphous SnO₂. Further electrons count as the defect's if a metal within 4.2 Å of the H has a good share of them, so their trap may be a new bond beside it. Some starts at −1 moved metals, an O or the H by 1 to 3 Å to make room for one, and how fast such a form arises is unknown. The learned potential followed up only the first round of those starts, and only where that gave a new or lower form. A hop moves an O or H by over 1.5 Å to another site, or changes what an H is bonded to. It keeps any trapped electrons at every minimum and saddle on its way, and in r²SCAN has a barrier back of at least 0.15 eV. Its barrier is r²SCAN's highest saddle over the start, with no zero-point energy or correction for images. Where it has several, those within 0.1 eV of that one were tested too, and some lower ones, as where its prefactor is large. Its rate adds the waiting time over any of them that lengthens the wait by a quarter or more in some method. An untested one may still be the slowest. A rate is along that one way, and counts no time in any minimum but the start. A hop's end may fall further. A single hop may be undone, so these aren't the activation energies of diffusion. A hop is a site's lowest of its sort in r²SCAN, even where the defect would sooner ionise. A site has no value where none of that sort was converged, and may have none where its search suggests a lower one, so those that have one needn't be typical. Nor has it one in a method in which the hop is shallow, with a filled level at its start or a counted saddle over the conduction edge or within 0.3 eV of it. A random sample of defects was repeated, across some tens of amorphous oxides of In or Sn with various other cations. Against the RPA at the same structures, 227 barriers differed by 14% of their mean in r²SCAN, 8% in HSE06, 7% in DD-PBE0 and 18% in HISS (root mean squares). On average r²SCAN's were 7% lower, and HISS's 7% higher. The following tests are of the same methods in amorphous In–Ga–Zn oxides, and not in this film. Converged again in cells eight times as large, in r²SCAN at the lower cutoff, 61 barriers moved by 0.10 eV (root mean square; 12% of their mean), and most where the defect rearranges the film widely. Nine more had saddles whose filled level lay over r²SCAN's conduction edge or within 0.3 eV of it, and at least four of those ionised. Even with their electrons kept at the defect, the nine fell by 25% on average (17% in HSE06 at those structures), and two by over 75%. Nothing that this method gives for defects in this film has been checked against measurements. Against six measured amorphous oxides with Sn or Mg, HSE06's gaps were on average 31% too narrow, and HISS's and DD-PBE0's 12 and 15% off (root mean squares). What follows is of the same method in oxides of In, Ga and Zn alone. We found no measured barrier or rate that is known to be this defect's, so these values are unchecked. Models of films' anneals and transistors' drift that were built on like calculations have missed their tests against measurements."], "members": [{"member": "cell 1, site 131 (Sn2Zn)", "r²SCAN": 1.42, "HSE06": 1.52, "DD-PBE0": 1.55, "HISS": 1.76, "HSE06, relaxed": 1.52}, {"member": "cell 1, site 73 (Sn3Zn)", "r²SCAN": 1.37, "HSE06": 1.45, "DD-PBE0": 1.46, "HISS": 1.57}, {"member": "cell 2, site 108 (SnZn2)", "note": "Its defect led to a lower form of the cell.", "r²SCAN": 0.69, "HSE06": 0.71, "DD-PBE0": 0.73, "HISS": 0.84, "HSE06, relaxed": 0.71}, {"member": "cell 2, site 137 (Sn2Zn)", "r²SCAN": 1.18, "HSE06": 1.16, "DD-PBE0": 1.18, "HISS": 1.32, "HSE06, relaxed": 1.15}, {"member": "cell 3, site 106 (Sn2Zn)", "r²SCAN": 0.72, "HSE06": 0.79, "DD-PBE0": 0.82, "HISS": 1.05, "HSE06, relaxed": 0.79}, {"member": "cell 3, site 98 (Sn2Zn2)", "r²SCAN": 0.72, "HSE06": 0.77, "DD-PBE0": 0.8, "HISS": 1.11, "HSE06, relaxed": 0.76}, {"member": "cell 4, site 140 (Sn2Zn)", "r²SCAN": 0.36, "HSE06": 0.49, "DD-PBE0": 0.52, "HISS": 0.76, "HSE06, relaxed": 0.51}, {"member": "cell 4, site 94 (Sn2Zn)", "r²SCAN": 0.85, "HSE06": 0.83, "DD-PBE0": 0.85, "HISS": 1.0, "HSE06, relaxed": 0.82}, {"member": "cell 5, site 131 (SnZn2)", "r²SCAN": 1.25, "HSE06": 1.32, "DD-PBE0": 1.35, "HISS": 1.59, "HSE06, relaxed": 1.32}, {"member": "cell 5, site 96 (Sn2Zn)", "r²SCAN": 0.54, "HSE06": 0.59, "DD-PBE0": 0.6, "HISS": 0.7, "HSE06, relaxed": 0.59}, {"member": "cell 6, site 138 (Sn2Zn2)", "note": "In r²SCAN it would probably ionise first.", "r²SCAN": 1.49, "HSE06": 1.5, "DD-PBE0": 1.53, "HISS": 1.66, "HSE06, relaxed": 1.5}, {"member": "cell 6, site 91 (Sn3)", "r²SCAN": 0.67, "HSE06": 0.62, "DD-PBE0": 0.64, "HISS": 0.74, "HSE06, relaxed": 0.61}], "agreement": {"margin": 0.05, "all methods": {"on_each_member's_sign": {"agree": 12, "disagree": 0}, "on_each_pair's_order": {"agree": 51, "disagree": 3, "too_close_to_tell": 12}}, "HSE06 against r²SCAN": {"on_each_member's_sign": {"agree": 12, "disagree": 0}, "on_each_pair's_order": {"agree": 55, "disagree": 0, "too_close_to_tell": 11}, "mean_difference": 0.0408, "mean_absolute_difference_as_percent_of_the_mean_size": 6.0, "mean_absolute_difference_in_changes_between_members_as_percent_of_their_mean_size": 14.2}, "DD-PBE0 against r²SCAN": {"on_each_member's_sign": {"agree": 12, "disagree": 0}, "on_each_pair's_order": {"agree": 55, "disagree": 0, "too_close_to_tell": 11}, "mean_difference": 0.0642, "mean_absolute_difference_as_percent_of_the_mean_size": 7.4, "mean_absolute_difference_in_changes_between_members_as_percent_of_their_mean_size": 15.0}, "HISS against r²SCAN": {"on_each_member's_sign": {"agree": 12, "disagree": 0}, "on_each_pair's_order": {"agree": 52, "disagree": 3, "too_close_to_tell": 11}, "mean_difference": 0.237, "mean_absolute_difference_as_percent_of_the_mean_size": 25.2, "mean_absolute_difference_in_changes_between_members_as_percent_of_their_mean_size": 29.4}, "HSE06, relaxed against r²SCAN": {"on_each_member's_sign": {"agree": 11, "disagree": 0}, "on_each_pair's_order": {"agree": 46, "disagree": 0, "too_close_to_tell": 9}, "mean_difference": 0.0355, "mean_absolute_difference_as_percent_of_the_mean_size": 6.4, "mean_absolute_difference_in_changes_between_members_as_percent_of_their_mean_size": 16.8}}}, {"quantity": "the barrier of the lowest hop found at charge +1 (H moves among the metals), in eV", "methods_and_checks": ["Plane-wave PAW DFT, in periodic amorphous cells of 52 to 72 metal atoms that a learned potential quenched and r²SCAN relaxed. r²SCAN found the structures, and the hybrids are single points there. DD-PBE0 has 1/ε∞ of exact exchange, and HISS is a double range-separated hybrid. \"HSE06, relaxed\" is no single point, but has each structure converged again in HSE06. At each charge DFT relaxed starting structures about the site, and for a full shell that stayed there a learned potential proposed more. The lowest form at the site was taken, which needn't be the lowest in the cell. Where hops were searched, it then settled, step by step, into any lower minimum that it reaches with its electrons kept, either over less than 0.2 eV or, if that minimum is no hop away, by a way no higher than its lowest hop. Values are for the settled form unless they say otherwise. Only forms with the H on metal were searched, and a hydroxyl beside trapped electrons may lie lower, as one did by 1.1 eV in r²SCAN in a cell of amorphous SnO₂. Further electrons count as the defect's if a metal within 4.2 Å of the H has a good share of them, so their trap may be a new bond beside it. Some starts at −1 moved metals, an O or the H by 1 to 3 Å to make room for one, and how fast such a form arises is unknown. The learned potential followed up only the first round of those starts, and only where that gave a new or lower form. A hop moves an O or H by over 1.5 Å to another site, or changes what an H is bonded to. It keeps any trapped electrons at every minimum and saddle on its way, and in r²SCAN has a barrier back of at least 0.15 eV. Its barrier is r²SCAN's highest saddle over the start, with no zero-point energy or correction for images. Where it has several, those within 0.1 eV of that one were tested too, and some lower ones, as where its prefactor is large. Its rate adds the waiting time over any of them that lengthens the wait by a quarter or more in some method. An untested one may still be the slowest. A rate is along that one way, and counts no time in any minimum but the start. A hop's end may fall further. A single hop may be undone, so these aren't the activation energies of diffusion. A hop is a site's lowest of its sort in r²SCAN, even where the defect would sooner ionise. A site has no value where none of that sort was converged, and may have none where its search suggests a lower one, so those that have one needn't be typical. Nor has it one in a method in which the hop is shallow, with a filled level at its start or a counted saddle over the conduction edge or within 0.3 eV of it. A random sample of defects was repeated, across some tens of amorphous oxides of In or Sn with various other cations. Against the RPA at the same structures, 227 barriers differed by 14% of their mean in r²SCAN, 8% in HSE06, 7% in DD-PBE0 and 18% in HISS (root mean squares). On average r²SCAN's were 7% lower, and HISS's 7% higher. The following tests are of the same methods in amorphous In–Ga–Zn oxides, and not in this film. Converged again in cells eight times as large, in r²SCAN at the lower cutoff, 61 barriers moved by 0.10 eV (root mean square; 12% of their mean), and most where the defect rearranges the film widely. Nine more had saddles whose filled level lay over r²SCAN's conduction edge or within 0.3 eV of it, and at least four of those ionised. Even with their electrons kept at the defect, the nine fell by 25% on average (17% in HSE06 at those structures), and two by over 75%. Nothing that this method gives for defects in this film has been checked against measurements. Against six measured amorphous oxides with Sn or Mg, HSE06's gaps were on average 31% too narrow, and HISS's and DD-PBE0's 12 and 15% off (root mean squares). What follows is of the same method in oxides of In, Ga and Zn alone. We found no measured barrier or rate that is known to be this defect's, so these values are unchecked. Models of films' anneals and transistors' drift that were built on like calculations have missed their tests against measurements."], "members": [{"member": "cell 1, site 73 (Sn3Zn)", "r²SCAN": 0.76, "HSE06": 0.73, "DD-PBE0": 0.73, "HISS": 0.67}, {"member": "cell 2, site 108 (SnZn2)", "note": "Its defect led to a lower form of the cell.", "r²SCAN": 1.28, "HSE06": 1.53, "DD-PBE0": 1.56, "HISS": 1.87, "HSE06, relaxed": 1.54}, {"member": "cell 3, site 106 (Sn2Zn)", "r²SCAN": 1.29, "HSE06": 1.37, "DD-PBE0": 1.38, "HISS": 1.55, "HSE06, relaxed": 1.35}, {"member": "cell 5, site 131 (SnZn2)", "r²SCAN": 1.24, "HSE06": 1.27, "DD-PBE0": 1.27, "HISS": 1.36, "HSE06, relaxed": 1.27}, {"member": "cell 6, site 91 (Sn3)", "r²SCAN": 0.49, "HSE06": 0.49, "DD-PBE0": 0.48, "HISS": 0.56, "HSE06, relaxed": 0.49}], "agreement": {"margin": 0.05, "all methods": {"on_each_member's_sign": {"agree": 5, "disagree": 0}, "on_each_pair's_order": {"agree": 7, "disagree": 0, "too_close_to_tell": 3}}, "HSE06 against r²SCAN": {"on_each_member's_sign": {"agree": 5, "disagree": 0}, "on_each_pair's_order": {"agree": 7, "disagree": 0, "too_close_to_tell": 3}, "mean_difference": 0.066, "mean_absolute_difference_as_percent_of_the_mean_size": 7.7, "mean_absolute_difference_in_changes_between_members_as_percent_of_their_mean_size": 30.2}, "DD-PBE0 against r²SCAN": {"on_each_member's_sign": {"agree": 5, "disagree": 0}, "on_each_pair's_order": {"agree": 7, "disagree": 0, "too_close_to_tell": 3}, "mean_difference": 0.072, "mean_absolute_difference_as_percent_of_the_mean_size": 8.7, "mean_absolute_difference_in_changes_between_members_as_percent_of_their_mean_size": 34.0}, "HISS against r²SCAN": {"on_each_member's_sign": {"agree": 5, "disagree": 0}, "on_each_pair's_order": {"agree": 7, "disagree": 0, "too_close_to_tell": 3}, "mean_difference": 0.19, "mean_absolute_difference_as_percent_of_the_mean_size": 22.3, "mean_absolute_difference_in_changes_between_members_as_percent_of_their_mean_size": 73.1}, "HSE06, relaxed against r²SCAN": {"on_each_member's_sign": {"agree": 4, "disagree": 0}, "on_each_pair's_order": {"agree": 3, "disagree": 0, "too_close_to_tell": 3}, "mean_difference": 0.0875, "mean_absolute_difference_as_percent_of_the_mean_size": 8.1, "mean_absolute_difference_in_changes_between_members_as_percent_of_their_mean_size": 33.2}}}]}